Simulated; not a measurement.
{"formula": "Cs3Sb2Cl9", "space_group": "P321", "property": "relaxed structure and ground state", "method": {"name": "PBE", "program": "dft", "in_general": "The crystal is relaxed with density functional theory in a plane-wave PAW code, using PBE, a GGA functional, with spin. DFT starts from a learned potential's guess (PET-MAD or PET-OMat) where that lies near the starting structure, and from the starting structure too where the guess goes far. A few collinear magnetic orders are tried wherever a moment survives, and the relaxation keeps the starting symmetry unless such an order lowers it. All this is at 0 K, for perfectly ordered crystals, without zero-point energy, spin–orbit coupling, a Hubbard U or long-range dispersion forces."}, "values": {"volume_Å3_per_atom": 36.24, "density_g_per_cm3": 3.15, "formation_energy_eV_per_atom": -1.478, "band_gap_eV": 2.44, "least_direct_gap_eV": 2.54, "magnetic_order": "none"}, "structure": {"cell": {"a": 7.856, "c": 9.495}, "sites": [["Cs", "1a", 0, 0, 0], ["Cs", "2d", "1/3", "2/3", 0.3332], ["Sb", "2d", "1/3", "2/3", 0.8197], ["Cl", "3e", 0.475, 0, 0], ["Cl", "6g", 0.1646, 0.8057, 0.671]], "relaxed_in": "PBE", "starting_structure": "a measured one from the Crystallography Open Database", "before_relaxation": {"space_group": "P321", "cell": {"a": 7.633, "c": 9.345}, "sites": [["Cs", "1a", 0, 0, 0], ["Cs", "2d", "1/3", "2/3", 0.3241], ["Sb", "2d", "1/3", "2/3", 0.8139], ["Cl", "3e", 0.4706, 0, 0], ["Cl", "6g", 0.1517, 0.7947, 0.6781]]}}, "measured": ["Measured at an unlisted temperature: a = 7.633 Å and c = 9.345 Å (Zeitschrift für Kristallographie 134, 142, 1971; COD 8104220). The relaxed volume is 7.6% larger. In the measured cell, the relaxed fractional coordinates put every atom within 0.12 Å of its measured place."], "notes_on_the_results": {"notes": ["Relaxed Cs₃Sb₂Cl₉: space group P321, 14 atoms in the primitive cell, 36.24 Å³ per atom, 3.15 g/cm³", "Neighbours: Cs1 has 12 Cl (3 at 3.73, 6 at 3.97 and 3 at 4.12 Å) [CsCl₁₂ cuboctahedron]. Cs2 has 12 Cl at 3.82 to 4.05 Å [CsCl₁₂ cuboctahedron]. Sb has 6 Cl (3 at 2.53 and 3 at 2.85 Å). Cl1 has 2 Sb at 2.85 Å (172° apart) and 4 Cs (1 at 3.73, 2 at 3.90 and 1 at 4.12 Å). Cl2 has 1 Sb at 2.53 Å and 4 Cs at 3.82 to 4.05 Å.", "DFT ends in this structure both from the starting structure and from a learned potential's guess.", "Formation energy: −1.478 eV per atom, from bcc Cs (space group Im-3m), rhombohedral Sb (space group R-3m) and Cl₂ molecules.", "Magnetism: no moments survive from a start with parallel spins.", "Band gap (PBE): 2.44 eV, indirect, from Γ to A. The least direct gap is 2.54 eV, at Γ."]}, "run_times": {"this_calculation": ["PBE single point, 2 runs (14 atoms, 18 k-points, spin-polarised): 14 to 19 s each on 4 vCPUs.", "PBE relaxation, 2 runs (14 atoms, 18 k-points): 14 s (6 steps) and 19 s (10 steps) on 4 vCPUs (AMD EPYC).", "PBE relaxation (14 atoms, 100 k-points, 2 steps): 13 s on 16 vCPUs (Intel Xeon).", "PBE single point with band energies, 3 runs (14 atoms, 18 k-points): from 8 s (bands at 6 k-points) to 22 s (bands at 44 k-points) on 4 vCPUs (AMD EPYC), summing to 40 s.", "Together these used 11 vCPU-minutes."]}}